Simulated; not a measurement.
{"formula": "Ta4SnC2As", "space_group": "P-6m2", "property": "relaxed structure and formation energy", "method": {"name": "r²SCAN", "program": "dft", "known_error": "On alloys and other crystals with few anions or none in our tests, it missed measured formation enthalpies by 0.05 eV per atom and volumes by 1.5% on average. Its competing phases and elements may have used any of our builds. Put on one zero, their energies agreed within 0.13 meV per atom in nine of ten, but about one magnetic run in fifty ended in another state."}, "notes": ["A learned potential took the relaxation's first steps, and DFT finished it. No distortion of lower symmetry was looked for, except any that an order of spins or orbitals brings, so the crystal may be unstable against one.", "The values with spin–orbit coupling rest on a further run, with no atom moved. All the others leave it out.", "The hull is built from a list of measured and predicted phases of these elements, in the same method. Most of those were relaxed by a learned potential and then loosely by DFT, which in a few left the potential's cell as it was.", "In our tests the cohesive energies of 22 transition metals missed by 0.4 eV per atom on average, and a compound carries its elements' errors in proportion.", "The states at the Fermi level are averaged over about 0.1 eV.", "A label such as Ta1 counts that element's sites, in the structure's order.", "Our list of phases has no other structure of this formula, so none was compared.", "r²SCAN puts grey tin, the reference for Sn, about 0.1 eV per atom too far below white tin, the metal (against the real difference in Mehl et al., arXiv:2010.07168). So a metal's formation energy can be about 0.1 eV too high for each Sn atom, as our fit to measured intermetallics also finds, with a wide scatter. That changes its energy above the hull only where elemental Sn is a competing phase."], "structure": {"cell": {"a": 3.303, "c": 12.673}, "sites": [["Ta", "2g", 0, 0, 0.355], ["Ta", "2h", "1/3", "2/3", 0.1792], ["Sn", "1a", 0, 0, 0], ["C", "2i", "2/3", "1/3", 0.2646], ["As", "1d", "1/3", "2/3", 0.5]], "relaxed_in": "r²SCAN", "before_relaxation": {"source": "a calculated one from the Open Quantum Materials Database", "space_group": "P-6m2", "cell": {"a": 3.3, "c": 12.852}, "sites": [["Ta", "2g", 0, 0, 0.3548], ["Ta", "2h", "1/3", "2/3", 0.1787], ["Sn", "1a", 0, 0, 0], ["C", "2i", "2/3", "1/3", 0.2645], ["As", "1d", "1/3", "2/3", 0.5]]}}, "values": {"formation_energy_eV_per_atom": -0.523, "energy_above_hull_meV_per_atom": 80, "cohesive_energy_eV_per_atom": 7.17, "band_gap_eV": 0.0, "states_at_fermi_level_per_eV_per_atom": 0.38, "unenhanced_sommerfeld_coefficient_mJ_per_K2_per_mol_of_atoms": 0.89, "density_g_per_cm3": 13.06, "volume_Å3_per_atom": 14.97, "magnetic_order": "none", "formation_energy_with_spin_orbit_eV_per_atom": -0.523, "band_gap_with_spin_orbit_eV": 0.0, "states_at_fermi_level_with_spin_orbit_per_eV_per_atom": 0.34, "dimensions_of_bonding": 3, "is_polar": false, "nearest_neighbours_Å": {"Ta–C": 2.19, "Ta–As": 2.65, "Ta–Sn": 2.97}, "neighbours": {"Ta1": "3 C at 2.22 Å, 3 As at 2.65 Å and 10 Ta (3 at 2.93, 6 at 3.30 and 1 at 3.67 Å) [TaC₃As₃ octahedron, angles 77 to 96°]", "Ta2": "3 C at 2.19 Å, 9 Ta (3 at 2.93 and 6 at 3.30 Å) and 3 Sn at 2.97 Å", "Sn": "6 Ta at 2.97 Å and 6 Sn at 3.30 Å [anticuboctahedron]", "C": "6 Ta (3 at 2.19 and 3 at 2.22 Å)", "As": "6 Ta at 2.65 Å"}, "lowest_mixture_of_other_formulas": [{"formula": "Ta4C3", "space_group": "R-3m", "share_of_atoms": 0.438, "formation_energy_eV_per_atom": -0.715, "structure_is_from": "our own calculations"}, {"formula": "TaAs", "space_group": "I4_1md", "share_of_atoms": 0.25, "formation_energy_eV_per_atom": -0.636, "structure_is_from": "the Materials Project"}, {"formula": "Ta2C", "space_group": "P-3m1", "share_of_atoms": 0.188, "formation_energy_eV_per_atom": -0.698, "structure_is_from": "the Materials Project"}, {"formula": "Sn", "share_of_atoms": 0.125}], "energy_above_that_mixture_meV_per_atom": 80}, "notes_on_the_results": {"notes": ["Through its 3 C and 3 As, Ta1 shares a face with 1 Ta, edges with 9 Ta, and corners with 9 Ta (Ta–C/As–Ta 138 to 179°). Through its 3 C, Ta2 shares edges with 3 Ta, and corners with 9 Ta (Ta–C–Ta 98 to 179°). That count leaves out Sn.", "The formation energy is relative to bcc Ta, grey Sn, graphite and black As (not its usual form).", "No lower state came from starting with parallel or opposed spins."]}, "run_times": {"relaxation_and_ground_state": ["The learned potential PET-MAD, first guess at the structure, which DFT may not use (8 atoms): 11 s on 4 vCPUs (AMD EPYC).", "r²SCAN single point, 10 runs: from 9 s (8 atoms, 363 k-points, light settings) to 40 s (16 atoms, 242 k-points, spin-polarised, light settings) on 4 vCPUs (AMD EPYC), summing to 2.6 min.", "r²SCAN single point, 2 runs (16 atoms, 288 k-points, spin-polarised, light settings): 21 to 24 s each on 16 vCPUs (AMD EPYC).", "r²SCAN relaxation (8 atoms, 363 k-points, 6 steps): 17 s on 4 vCPUs (AMD EPYC).", "r²SCAN single point with band energies (8 atoms, 432 k-points, bands at 184 k-points): 25 s on 4 vCPUs (AMD EPYC).", "r²SCAN single point with density of states (8 atoms, 243 k-points, 1,944-point k-mesh for the density of states): 21 s on 4 vCPUs (AMD EPYC).", "r²SCAN+SOC single point with density of states (8 atoms, 243 k-points, 1,944-point k-mesh for the density of states): 21 s on 16 vCPUs (AMD EPYC).", "Together these used 33 vCPU-minutes."]}}